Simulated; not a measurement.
{"formula": "ZnS", "space_group": "P6_3mc", "property": "piezoelectric response", "method": {"name": "r²SCAN, from the Berry phases and stresses of strained cells, the Born charges and the vibrations at Γ, at 0 K", "program": "dft", "known_error": "In our tests of r²SCAN on three crystals like wurtzite, d₃₃ was 2 to 20% from the measured one, and a soft crystal's coefficients, or those whose electrons' and atoms' parts largely cancel, can be much further off."}, "notes": ["The coefficients are the independent ones of one domain, in Voigt's notation, with x along a and y in the plane of a and b. e is for a held strain, and d for a free crystal.", "The remaining notes are on the crystal's structure and ground state.", "The gap in r²SCAN is typically 20 to 30% too narrow, by our tests."], "caution": "Some of these results are doubtful; see the notes after them.", "values": {"largest_longitudinal_e_C_per_m2": 0.16, "largest_longitudinal_d_pC_per_N": 1.6, "largest_shear_d_pC_per_N": 2.5, "size_of_hydrostatic_d_pC_per_N": 0.0, "largest_longitudinal_g_mV_m_per_N": 20.6, "largest_thickness_coupling_k2_percent": 0.2, "largest_shear_thickness_coupling_k2_percent": 0.3, "largest_clamped_film_e31f_C_per_m2": 0.14, "largest_harvesting_figure_GPa": 0.3, "e_C_per_m2": {"e15": -0.08, "e31": -0.08, "e33": 0.16}, "d_pC_per_N": {"d15": -2.5, "d31": -0.8, "d33": 1.6}, "elastic_constants_GPa": {"C11": 130, "C12": 60.4, "C13": 45.4, "C33": 146, "C44": 30.9}}, "structure": {"cell": {"a": 3.811, "c": 49.799}, "sites": [["Zn", "2a", 0, 0, 0], ["Zn", "2a", 0, 0, 0.1252], ["Zn", "2a", 0, 0, 0.3126], ["Zn", "2b", "1/3", "2/3", 0.0626], ["Zn", "2b", "1/3", "2/3", 0.2501], ["Zn", "2b", "1/3", "2/3", 0.4375], ["Zn", "2b", "1/3", "2/3", 0.6876], ["Zn", "2b", "1/3", "2/3", 0.875], ["S", "2a", 0, 0, 0.0469], ["S", "2a", 0, 0, 0.172], ["S", "2a", 0, 0, 0.3594], ["S", "2b", "1/3", "2/3", 0.1095], ["S", "2b", "1/3", "2/3", 0.297], ["S", "2b", "1/3", "2/3", 0.4844], ["S", "2b", "1/3", "2/3", 0.7345], ["S", "2b", "1/3", "2/3", 0.9219]], "relaxed_in": "r²SCAN", "starting_structure": "a measured one from the Crystallography Open Database"}, "ground_state": {"method": "r²SCAN", "program": "dft", "energy_above_hull_meV_per_atom": 0, "magnetic_order": "none"}, "notes_on_the_results": {"notes": ["The longitudinal e is largest in size along c, at +0.16 C/m². Of that, −0.76 comes from the electrons with the atoms held, and +0.92 from the atoms' shifts, which follow the vibration at 273 cm⁻¹ (67% S and 33% Zn, by kinetic energy).", "A plate's most nearly longitudinal thickness vibration has a coupling k² of up to 0.2%, with the plate's normal along c. Along it, the static permittivity with the cell held is 8.5, and the stiffness against stretching is 146 GPa. A shear thickness vibration's k² is up to 0.3%, with the normal along any direction 32° from c. Its motion is along (x, y, z) = (0.91, 0.00, −0.42) if the normal lies between x and z, with an e of 0.10 C/m² in size and a stiffness at zero field of 42.1 GPa. The static permittivity along that normal is 8.5.", "In a film that its substrate holds in the plane, the transverse coefficient e₃₁,f, which is the charge on its faces for a stretch in the plane, is up to 0.14 C/m² in size, with the film's normal along any direction 63° from c. With that normal, e₃₁,f is +0.14 C/m² for a stretch along (x, y, z) = (−0.45, 0.00, 0.89) if the normal lies between x and z, against 0.00 for one across that. Of the +0.14, −0.66 comes from the electrons with the atoms held, and +0.80 from the atoms' shifts, to which the vibration at 273 cm⁻¹ (67% S and 33% Zn, by kinetic energy) gives +0.55. The harvesting figure e₃₁,f²/ε is up to 0.3 GPa, with the normal along any direction 63° from c, where the film's relative permittivity is 8.5.", "In size, the largest longitudinal d is 1.6 pC/N, along c. The largest voltage coefficient g of a plate with electrodes on its faces, which is d over the free crystal's permittivity, both along its normal, is 20.6 mV m/N, along c. The largest shear coefficient of any cut is 2.5 pC/N in size, with the field along any direction normal to c, and the shear in a plane that contains the field. The hydrostatic coefficient, which is the polarisation that an equal pressure on all sides gives, is 0.0 pC/N in size. For a field along the polar axis, in whichever sense gives the larger result, the least of the three principal strain coefficients is −0.8 pC/N. That is no further from zero than its error of 0.8 pC/N, so its sign isn't settled.", "The electrons' and the atoms' parts largely cancel, so e and the figures that follow from it are rough.", "The lowest vibration at Γ, at 18 cm⁻¹, is too near zero to tell whether the crystal would distort."]}, "run_times": {"this_property": ["r²SCAN DFPT Γ-point phonons, permittivity and Born charges with their ground state (32 atoms, 49 k-points, 49-point k-mesh for the density and further k-points of its own for the field's response): 5.9 min on 16 vCPUs (AMD EPYC).", "r²SCAN single point with Berry-phase polarisation, 3 runs (32 atoms, 49 k-points): 2.6 to 2.7 min each on 4 vCPUs (AMD EPYC), summing to 8.0 min.", "r²SCAN single point with Berry-phase polarisation, 2 runs (32 atoms, 49 k-points): 1.7 to 2.0 min each on 16 vCPUs (Intel Xeon).", "Together these used 3.1 vCPU-hours."]}}